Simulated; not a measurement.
{"formula": "CuInTe2", "space_group": "I-42d", "property": "the electronic and static permittivities, Born charges and optical vibrations at Γ", "method": {"name": "the dielectric response, starting from the crystal as relaxed in HSEsol", "program": "our DFT code", "as_run": ["Our DFT code calculated the response to a field and the vibrations at Γ by perturbation theory in HSEsol, for the relaxed crystal. The force constants come from a coarser k-mesh than usual, and are corrected by the change that r²SCAN shows between the two."], "in_general": "Perturbation theory gives the electronic permittivity and, except in most magnets, the Born charges. Where it can't take the ground state's functional, another stands in. Harmonic vibrations give the ions' part. Against measurements, r²SCAN's electronic permittivity was typically 5% off (HSE06's 2%), at worst 31% high or 66% low, and the top frequency 3%. Across 120 crystals, r²SCAN's static permittivity was typically 4% off below 20, and 21% above. Our DFT code gives the electrons' response and force constants. A repeat uses VASP. Our own scripts take slopes where runs give only forces or Berry phases, impose symmetry and sum rules, find the modes, and apply Gonze and Lee's formulas."}, "notes": ["Our DFT code calculated the response to a field and the vibrations at Γ by perturbation theory in HSEsol, for the relaxed crystal. The force constants come from a coarser k-mesh than usual, and are corrected by the change that r²SCAN shows between the two."], "caution": "Some of these results are doubtful; see the notes after them.", "structure": {"cell": {"a": 6.17, "c": 12.372}, "sites": [["Cu", "4a", 0, 0, 0], ["In", "4b", 0, 0, 0.5], ["Te", "8d", 0.2201, 0.25, 0.125]], "relaxed_in": "HSEsol", "starting_structure": "a measured one from the Crystallography Open Database"}, "values": {"electronic_permittivity": null, "static_permittivity": null, "refractive_index": null, "birefringence": null, "lowest_optical_vibration_at_Γ_in_cm⁻¹": null, "highest_vibration_at_Γ_without_the_longitudinal_shift_in_cm⁻¹": null, "highest_vibration_at_Γ_with_the_longitudinal_shift_in_cm⁻¹": null}, "notes_on_the_results": {"notes": ["This tool's values are printed only as calculated, and are too unsure to count as results. The response to a field didn't converge with the k-points of our usual mesh, and no finer one was run.", "Electronic permittivity ε∞, with the ions held: 8.65 in the plane of a and b and 8.47 along c, with a mean of 8.59. Well below the gap and above the vibrations, the mean gives a refractive index of 2.931, and the birefringence is 0.032, with the lower index for a field along c.", "Born charges in e, as means over directions: Cu +0.87, In +2.70, Te −1.79 (principal values −2.33, −1.57 and −1.46).", "Static permittivity, with the ions free and the cell held: 10.5 in the plane of a and b and 11.1 along c, with a mean of 10.7. Of the 2.08 that the ions add to the mean, 0.63 comes from the vibration at 168 cm⁻¹ (kinetic energy 41% Te, 32% Cu and 27% In), 0.49 from that at 173 cm⁻¹ (51% Te and 48% In) and 0.35 from that at 177 cm⁻¹ (50% In and 45% Te). The lowest vibration that adds 0.1 or more is at 64 cm⁻¹ (43% Te, 30% In and 26% Cu), and adds 0.21. The polar vibrations' mean frequency, weighted by what each adds and taken over inverse squares, is 128 cm⁻¹.", "Optical vibrations at Γ, without the longitudinal shift, in cm⁻¹: 52* (×2), 64*, 67* (×2), 71, 131, 132, 137* (×2), 143, 151, 165* (×2), 168*, 173* (×2), 176*, 177* (×2), 179. Those marked * are infrared-active. The lowest one's kinetic energy is 49% Te, 31% In and 20% Cu, and the highest one's 55% Te and 39% In. With the field that a long polar wave brings, the highest frequency in any direction is 190 cm⁻¹, and that vibration's kinetic energy is 52% In and 42% Te."], "on_the_method": {"caveats": ["This tool's values are printed only as calculated, and are too unsure to count as results."]}}, "run_times": {"this_calculation": ["Our DFT code, HSEsol DFPT Γ-point phonons with their ground state (8 atoms, 16 k-points): 6.5 min on 16 vCPUs (Intel Xeon).", "Our DFT code, r²SCAN DFPT Γ-point phonons with their ground state (8 atoms, 16 k-points): 1.8 min on 4 vCPUs (Intel Xeon).", "Our DFT code, r²SCAN DFPT Γ-point phonons with their ground state (8 atoms, 144 k-points): 4.6 min on 16 vCPUs (Intel Xeon).", "Our DFT code, HSEsol single point (8 atoms, 32 k-points): 31 s on 16 vCPUs (Intel Xeon).", "Our DFT code, HSEsol DFPT permittivity and Born charges with their ground state (8 atoms, 32 k-points): 9.8 min on 16 vCPUs (AMD EPYC).", "Together these used 5.8 vCPU-hours."]}}